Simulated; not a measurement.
{"series": "The antiphase boundary on (1 1 0) in zinc-blende InSb, by biaxial strain", "what_changes": "the biaxial strain", "about": "These values are gathered from the members' own records, and the series may have further members that aren't given here. A pair of members is compared in the methods that have both. The methods disagree on it if two put it in opposite orders, each by more than any stated margin, and it's otherwise too close to tell if one is within that margin. Signs are counted likewise. A percentage is null where the mean size is within the margin. Agreement between methods doesn't show that they're right.", "quantities": [{"quantity": "the fault's energy, in mJ/m²", "methods_and_checks": [{"for": ["−2% of biaxial strain", "+2% of biaxial strain"], "about": "r²SCAN relaxed a member in the DFT code, with plane waves and PAW, and any other functional is a single point on that structure, scaled to its own volume but for HSE06 and TASK. The strain lies in the fault's plane, and the crystal is free along the normal. Boundaries of this sort haven't been checked against measurements. The effect of strain or of carriers hasn't been checked against measurements."}, {"for": ["none"], "about": "r²SCAN relaxed a member in the DFT code, with plane waves and PAW, and any other functional is a single point on that structure, scaled to its own volume but for HSE06 and TASK. Boundaries of this sort haven't been checked against measurements."}], "members": [{"member": "−2% of biaxial strain", "note": "In HSE06 the DFT code warned of gap_may_close. That is a numerical caution on a cell with little or no gap, and not a finding.", "r2SCAN": 238.0, "HSE06": 242.0, "PBEsol": 200.0, "LDA": 206.0}, {"member": "none", "note": "In HSE06 the DFT code warned of gap_may_close. That is a numerical caution on a cell with little or no gap, and not a finding.", "r2SCAN": 223.0, "HSE06": 227.0, "PBEsol": 188.0, "LDA": 194.0}, {"member": "+2% of biaxial strain", "note": "In HSE06 the DFT code warned of gap_may_close. That is a numerical caution on a cell with little or no gap, and not a finding.", "r2SCAN": 207.0, "HSE06": 210.0, "PBEsol": 174.0, "LDA": 180.0}], "agreement": {"margin": 2.0, "all methods": {"on_each_member's_sign": {"agree": 3, "disagree": 0}, "on_each_pair's_order": {"agree": 3, "disagree": 0}}, "HSE06 against r2SCAN": {"on_each_member's_sign": {"agree": 3, "disagree": 0}, "on_each_pair's_order": {"agree": 3, "disagree": 0}, "mean_difference": 3.67, "mean_absolute_difference_as_percent_of_the_mean_size": 1.6, "mean_absolute_difference_in_changes_between_members_as_percent_of_their_mean_size": 3.2}, "PBEsol against r2SCAN": {"on_each_member's_sign": {"agree": 3, "disagree": 0}, "on_each_pair's_order": {"agree": 3, "disagree": 0}, "mean_difference": -35.3, "mean_absolute_difference_as_percent_of_the_mean_size": 15.9, "mean_absolute_difference_in_changes_between_members_as_percent_of_their_mean_size": 16.1}, "LDA against r2SCAN": {"on_each_member's_sign": {"agree": 3, "disagree": 0}, "on_each_pair's_order": {"agree": 3, "disagree": 0}, "mean_difference": -29.3, "mean_absolute_difference_as_percent_of_the_mean_size": 13.2, "mean_absolute_difference_in_changes_between_members_as_percent_of_their_mean_size": 16.1}}}, {"quantity": "the narrowing of the gap in the repeated cell, in eV", "methods_and_checks": [{"for": ["−2% of biaxial strain", "+2% of biaxial strain"], "about": "Repeating the fault confines an edge that it doesn't bind, which lessens a narrowing or makes it negative. A lone fault has no such part. r²SCAN relaxed a member in the DFT code, with plane waves and PAW, and any other functional is a single point on that structure, scaled to its own volume but for HSE06 and TASK. Against 12 measured falls of an exciton's energy at stacking faults, HSE06's narrowing had a median error of 23% (0.03 eV). It was within 15% for six of seven faults in 4H-SiC and 78% too large for the (4,1) fault, and 31 to 52% too small in GaN, ZnO and GaAs. Other boundaries' levels weren't checked. Cells half as long again moved five narrowings by 0.02 eV (14%) on average, and more than doubled 3C-SiC's, which is polar. The effect of strain or of carriers hasn't been checked against measurements."}, {"for": ["none"], "about": "Repeating the fault confines an edge that it doesn't bind, which lessens a narrowing or makes it negative. A lone fault has no such part. r²SCAN relaxed a member in the DFT code, with plane waves and PAW, and any other functional is a single point on that structure, scaled to its own volume but for HSE06 and TASK. Against 12 measured falls of an exciton's energy at stacking faults, HSE06's narrowing had a median error of 23% (0.03 eV). It was within 15% for six of seven faults in 4H-SiC and 78% too large for the (4,1) fault, and 31 to 52% too small in GaN, ZnO and GaAs. Other boundaries' levels weren't checked. Cells half as long again moved five narrowings by 0.02 eV (14%) on average, and more than doubled 3C-SiC's, which is polar."}], "members": [{"member": "−2% of biaxial strain", "note": "In HSE06 the DFT code warned of gap_may_close. That is a numerical caution on a cell with little or no gap, and not a finding.", "HSE06": 0.094, "r2SCAN": 0.104, "TASK": 0.148}, {"member": "none", "note": "In HSE06 the DFT code warned of gap_may_close. That is a numerical caution on a cell with little or no gap, and not a finding.", "HSE06": 0.234, "TASK": 0.283}, {"member": "+2% of biaxial strain", "note": "In HSE06 the DFT code warned of gap_may_close. That is a numerical caution on a cell with little or no gap, and not a finding.", "HSE06": 0.046, "r2SCAN": 0.151, "TASK": 0.081}], "agreement": {"margin": 0.01, "all methods": {"on_each_member's_sign": {"agree": 3, "disagree": 0}, "on_each_pair's_order": {"agree": 2, "disagree": 1}}, "TASK against HSE06": {"on_each_member's_sign": {"agree": 3, "disagree": 0}, "on_each_pair's_order": {"agree": 3, "disagree": 0}, "mean_difference": 0.046, "mean_absolute_difference_as_percent_of_the_mean_size": 36.9, "mean_absolute_difference_in_changes_between_members_as_percent_of_their_mean_size": 10.1}, "r2SCAN against HSE06": {"on_each_member's_sign": {"agree": 2, "disagree": 0}, "on_each_pair's_order": {"agree": 0, "disagree": 1}, "mean_difference": 0.0575, "mean_absolute_difference_as_percent_of_the_mean_size": 82.1, "mean_absolute_difference_in_changes_between_members_as_percent_of_their_mean_size": 197.9}}}]}